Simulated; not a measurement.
{"formula": "RbBiNb2O7", "space_group": "Pmc2_1", "property": "refractive index and optical absorption", "method": {"name": "r²SCAN by independent particles, moved to HSE06's gap, without excitons, local fields, phonons or spin–orbit coupling", "program": "dft", "known_error": "In our tests on 54 crystals with direct gaps over 1.2 eV, it missed the refractive index measured below the gap by 3% on average, while Abbe numbers were about a quarter too high, and absorption near the edge was often only half the measured."}, "notes": ["If p, d or f levels of Bi form a band edge, spin–orbit coupling mixes them, which can brighten a weak or forbidden transition, though not one that parity forbids, and can shrink the spread between polarisations.", "The onsets share the error of HSE06's gap. In our tests on 25 oxides of early transition metals to which it gave 2 to 4 eV, HSE06 missed the measured gap, mostly an edge of absorption, by 0.4 eV on average, and was usually too wide."], "values": {"refractive_index_at_long_wavelengths": 2.1, "electronic_permittivity": 4.41, "refractive_index_at_589_nm": 2.16, "refractive_index_at_589_nm_by_polarisation": {"along a": 2.16, "along b": 2.17, "along c": 2.14}, "birefringence_at_long_wavelengths": 0.03, "birefringence_at_589_nm": 0.026, "abbe_number": 26, "onset_of_direct_absorption_at_1_per_μm_eV": 4.37, "onset_above_band_gap_eV": 0.48, "onset_of_direct_absorption_at_10_per_μm_eV": 4.76, "direct_absorption_at_589_nm_per_μm": 0, "efficiency_of_an_ideal_solar_cell_0.5_μm_thick_by_direct_absorption_percent": 0.0}, "structure": {"cell": {"a": 11.365, "b": 5.372, "c": 5.448}, "sites": [["Rb", "2a", 0, 0.2464, 0], ["Bi", "2b", 0.5, 0.2259, 0.0544], ["Nb", "4c", 0.2872, 0.2539, 0.49], ["O", "2b", 0.5, 0.1758, 0.4536], ["O", "4c", 0.1326, 0.2768, 0.4956], ["O", "4c", 0.3119, 0.0592, 0.1679], ["O", "4c", 0.3372, 0.4618, 0.7648]], "relaxed_in": "r²SCAN", "starting_structure": "a guess, made by putting other elements into another crystal's structure, and relaxing or resizing it with learned potentials"}, "ground_state": {"method": "r²SCAN", "program": "dft", "energy_above_hull_meV_per_atom": 0, "magnetic_order": "none"}, "notes_on_the_results": {"notes": ["Every transition is moved up by 0.98 eV, which makes the least direct gap 4.17 eV, as in HSE06. The band gap in HSE06 is 3.89 eV, and without phonons nothing is absorbed between the two.", "The transition across r²SCAN's least direct gap, at Γ, is weak: its Kane energy 2|p|²/m is 0.03 eV, as a mean over polarisations (0.01 along a, 0.00 along b and 0.07 along c). That is summed over the 2 transitions within about 0.03 eV of the lowest. The first transition at that point whose mean Kane energy is 1 eV or more lies 0.56 eV higher.", "Some polarisation reaches 1 per μm at 4.21 eV, and at 4.60 eV all of them do, a spread of 0.39 eV. By axis, it is first reached at 4.60 eV along a, 4.21 eV along b and 4.49 eV along c.", "Up to 11 eV, the mean ε₂, smoothed by 0.1 eV, has peaks of 6.9 at 6.9 eV and 4.4 at 9.5 eV.", "The remaining notes are on the crystal's structure and ground state.", "Without spin–orbit coupling, a wide gap in r²SCAN of an oxide of Bi is typically within about 10% of the measured edge of absorption."]}, "run_times": {"this_property": ["HSE06 single point with band energies (22 atoms, 18 k-points, bands at 9 k-points): 72 s on 16 vCPUs (Intel Xeon).", "r²SCAN single point with independent-particle optics (22 atoms, 48 k-points, 24-point k-mesh for the optics, 182 bands, k·p interpolation between the k-points): 2.6 min on 4 vCPUs (Intel Xeon).", "r²SCAN single point with independent-particle optics (22 atoms, 48 k-points, 1 k-point for the optics, 56 empty bands): 52 s on 4 vCPUs (Intel Xeon).", "Together these used 33 vCPU-minutes."]}}